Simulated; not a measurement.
{"formula": "Li5Sn2", "space_group": "R-3m", "property": "relaxed structure and formation energy", "method": {"name": "r²SCAN", "program": "dft", "known_error": "On alloys and other crystals with few anions or none in our tests, it missed measured formation enthalpies by 0.05 eV per atom and volumes by 1.5% on average. Its competing phases and elements may have used one too. Put on one zero, their energies agreed within 0.13 meV per atom in nine of ten, but about one magnetic run in fifty ended in another state."}, "notes": ["A learned potential took the relaxation's first steps, and DFT finished it. No distortion of lower symmetry was looked for, except any that an order of spins or orbitals brings, so the crystal may be unstable against one.", "The values with spin–orbit coupling rest on a further run, with no atom moved. All the others leave it out.", "The hull is built from a list of measured and predicted phases of these elements, in the same method. Most of those were relaxed by a learned potential and then loosely by DFT, which in a few left the potential's cell as it was.", "The states at the Fermi level are averaged over about 0.1 eV.", "A label such as Li1 counts that element's sites, in the structure's order.", "The formation energy is relative to bcc Li and grey Sn.", "Our list of phases has no other structure of this formula, so none was compared.", "r²SCAN puts grey tin, the reference for Sn, about 0.1 eV per atom too far below white tin, the metal (against the real difference in Mehl et al., arXiv:2010.07168). So a metal's formation energy can be about 0.1 eV too high for each Sn atom, as our fit to measured intermetallics also finds, with a wide scatter. That changes its energy above the hull only where elemental Sn is a competing phase."], "structure": {"cell": {"a": 4.713, "c": 19.692}, "sites": [["Li", "3a", 0, 0, 0], ["Li", "6c", 0, 0, 0.1455], ["Li", "6c", 0, 0, 0.2865], ["Sn", "6c", 0, 0, 0.4269]], "relaxed_in": "r²SCAN", "before_relaxation": {"source": "a measured one from the Crystallography Open Database", "space_group": "R-3m", "cell": {"a": 4.74, "c": 19.83}, "sites": [["Li", "3a", 0, 0, 0], ["Li", "6c", 0, 0, 0.148], ["Li", "6c", 0, 0, 0.29], ["Sn", "6c", 0, 0, 0.4273]]}}, "values": {"formation_energy_eV_per_atom": -0.436, "energy_above_hull_meV_per_atom": 0, "cohesive_energy_eV_per_atom": 2.49, "band_gap_eV": 0.0, "states_at_fermi_level_per_eV_per_atom": 0.15, "unenhanced_sommerfeld_coefficient_mJ_per_K2_per_mol_of_atoms": 0.36, "density_g_per_cm3": 3.58, "volume_Å3_per_atom": 18.04, "magnetic_order": "none", "formation_energy_with_spin_orbit_eV_per_atom": -0.437, "band_gap_with_spin_orbit_eV": 0.0, "states_at_fermi_level_with_spin_orbit_per_eV_per_atom": 0.16, "dimensions_of_bonding": 3, "is_polar": false, "nearest_neighbours_Å": {"Li–Sn": 2.76, "Li–Li": 2.78}, "neighbours": {"Li1": "8 Li (2 at 2.86 and 6 at 2.87 Å) and 6 Sn at 3.29 Å", "Li2": "8 Li (5 at 2.78 to 2.86 and 3 at 3.34 Å) and 6 Sn (3 at 2.91 and 3 at 3.29 Å)", "Li3": "4 Sn (1 at 2.76 and 3 at 2.87 Å) and 10 Li (4 at 2.78 to 2.87 and 6 at 3.29 to 3.34 Å)", "Sn": "13 Li (7 at 2.76 to 2.91 and 6 at 3.29 Å) and 1 Sn at 2.88 Å"}, "lowest_mixture_of_other_formulas": [{"formula": "Li13Sn5", "space_group": "P-3m1", "share_of_atoms": 0.643, "formation_energy_eV_per_atom": -0.439, "structure_is_from": "the Materials Project"}, {"formula": "Li7Sn3", "space_group": "P2_1/m", "share_of_atoms": 0.357, "formation_energy_eV_per_atom": -0.431, "structure_is_from": "the Materials Project"}], "energy_above_that_mixture_meV_per_atom": 0}, "measured": ["Measured at an unlisted temperature: a = 4.740 Å and c = 19.830 Å (Zeitschrift für Naturforschung B 30, 1, 1975; COD 7221114). The relaxed volume is 1.8% smaller. In the measured cell, the relaxed fractional coordinates put every atom within 0.07 Å of its measured place.", "The measured isomer shift of its Sn atoms is 2.01 mm/s, against BaSnO₃, at room temperature, by Mössbauer spectroscopy (quoted by Lippens et al., Mössbauer Spectroscopy: Applications in Chemistry and Materials Science, 2023).", "The measured quadrupole splitting of its Sn atoms is 0.69 mm/s, at room temperature, by Mössbauer spectroscopy (quoted by Lippens et al., Mössbauer Spectroscopy: Applications in Chemistry and Materials Science, 2023).", "Measured: density 3.5 g/cm³ (rhombohedral, directly measured density).", "Measured: formation enthalpy -282 kJ/mol (δ).", "Measured: volume 18.37 Å³/atom (diffraction)."], "notes_on_the_results": {"notes": ["The relaxed crystal is itself among the listed phases, one from the Materials Project, and the Materials Project or the COD lists a sample in its space group.", "No moments survive from a start with parallel spins."]}, "run_times": {"relaxation_and_ground_state": ["r²SCAN single point, 4 runs (7 atoms): from 7 s (108 k-points, spin-polarised) to 10 s (864 k-points) on 4 vCPUs (AMD EPYC), summing to 32 s.", "r²SCAN relaxation (7 atoms, 320 k-points, 6 steps): 11 s on 4 vCPUs (AMD EPYC).", "r²SCAN single point with band energies (7 atoms, 392 k-points, bands at 168 k-points): 13 s on 4 vCPUs (AMD EPYC).", "r²SCAN single point with density of states (7 atoms, 196 k-points, 1,568-point k-mesh for the density of states): 13 s on 4 vCPUs (AMD EPYC).", "r²SCAN+SOC single point with density of states (7 atoms, 196 k-points, 1,568-point k-mesh for the density of states): 9 s on 16 vCPUs (AMD EPYC).", "Together these used 7.0 vCPU-minutes."]}}